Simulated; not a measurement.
{"material": "amorphous SiO₂/largely crystalline HfO₂ with an oxide layer of 75% Be and 25% Ge", "family": "dipole layers between amorphous silica and largely crystalline hafnia", "design": {"dopant": "Be", "codopant": "Ge", "share": 25}, "added_cations_1e14_per_cm2": {"Be": 5.44, "Ge": 1.81}, "method": "Learned potentials made this structure. NEP89 quenched the two films, and PET-MAD relaxed them, and then, with every mass set to 25 u, melted the middle of the stack at 5000 K, held it at 3200 K for 4.5 ps, cooled it to 1400 K in 9 ps and then to 100 K, and relaxed it. r²SCAN at 500 eV (PAW, Γ point, dipole correction) then relaxed it for up to 12 steps, towards 0.12 eV/Å. Atoms tagged 0 stayed where the potentials put them, and those tagged 2 moved as one body. The undoped stacks' and crystalline oxides' values were calculated beforehand in the DFT code, with the same PAW files. A threshold shift is the vacuum step of a blank, which is the same stack with a layer of HfO₂, less this stack's.", "check_against_measurements": "This method missed its check: for six elements, differences between mean shifts were 0.32 V off, where 0.25 was allowed and predicting no change gives 0.44. That supports a large change's direction, and not its size. The other quantities are unchecked. No measured shift was compared for Be. No measured shift was compared for Ge.", "limits": "There is no silicon channel, gate metal or fixed charge, and the layer was put at the interface by hand. The potentials have no explicit long-range electrostatics. PET-MAD's energies favour large dipoles more than r²SCAN's do, so it probably exaggerates differences between layers. The slab's free faces can set its gap. The melt's height is fixed by an assumed volume for each oxide, which the added thickness mostly repeats.", "note": "This is one small glass. Its step scatters from glass to glass by 0.6 to 1.2 V, depending on the layer, so only the mean of many is a prediction. A state's shares are as the DFT code divides it among the atoms, and another division would give other shares.", "zero_of_the_shifts": "The blank only adds HfO₂ to HfO₂, which should shift nothing, yet its vacuum step lies 0.26 ± 0.05 V from that of the stack with no layer, for an unknown cause. So the zero of these shifts is unsure by about that much, and those from the blank were mostly more negative than the measured ones.", "threshold_shift_of_all_cells_V": {"mean": 0.095, "standard_error": 0.079, "cells": 124, "mean_from_the_stack_with_no_layer": 0.355}, "r2SCAN": {"vacuum_step_hafnia_less_silica_eV": -0.818, "slab_gap_eV": 3.797, "highest_filled_state_shares": {"O": 0.96, "Si": 0.0, "Hf": 0.04, "Be": 0.0, "Ge": 0.0}, "lowest_empty_state_shares": {"O": 0.55, "Si": 0.03, "Hf": 0.22, "Be": 0.01, "Ge": 0.19}, "threshold_shift_V": -0.61, "largest_force_left_eV_per_angstrom": 0.111, "dopants": {"Be": {"effective_coordination_number": 3.33, "oxygen_bond_angstrom": 1.591, "share_of_its_oxygens_on_Si": 0.7, "share_of_its_oxygens_on_Hf": 0.65}, "Ge": {"effective_coordination_number": 3.99, "oxygen_bond_angstrom": 1.763, "share_of_its_oxygens_on_Si": 0.43, "share_of_its_oxygens_on_Hf": 0.86}}, "Si_O_Si_bridges": 37, "oxygens_on_one_Si": 23, "O_O_bonds": 0}, "structure_from_the_learned_potentials": {"cell_angstrom": [10.5, 10.5, 28.0], "elements": "O Si Si Si O O O Si O O O Si Si O Si O Si Si Si O Si O O Si O O O Si Si O O O O O Si O O Si O O Si O O O O Si O O Si O O O O Si O Si O O O Si Si O O Si O O O O O O O O O O O O O O O Hf O O O Hf O O O Hf O O Hf O Hf O O O O Hf O O O Hf O O Hf O O Hf Hf Hf O O O Hf O Hf O O O O O Hf Hf Hf Hf O O O Hf Hf O O Hf O O O Hf Hf Hf O Hf O O O O O Be O Be O Be O O O O O Ge Be Be Ge Be O", "tags": "001111000001101110010001101001100011101001111100110101001111100011011110122121111112121212212111211222211221211221212212121221111222122211212221111111111111111111", "positions_angstrom": [[3.377, 3.662, 5.872], [4.443, 4.417, 6.856], [7.247, 6.686, 8.99], [4.987, 4.159, 13.984], [9.096, 4.518, 12.55], [0.815, 4.2, 14.403], [4.053, 10.207, 8.321], [3.452, 9.07, 7.318], [10.32, 10.194, 5.686], [0.429, 7.787, 6.969], [9.6, 4.135, 7.184], [2.254, 10.168, 12.148], [4.312, 0.04, 9.836], [0.727, 4.237, 5.228], [6.417, 7.641, 13.558], [4.683, 2.569, 13.523], [0.753, 8.532, 15.53], [1.226, 7.245, 8.317], [0.24, 4.218, 8.302], [9.554, 1.897, 11.418], [5.361, 7.169, 6.8], [0.87, 9.965, 8.141], [9.397, 2.346, 5.195], [9.569, 8.41, 10.111], [0.854, 1.502, 9.735], [4.699, 8.564, 6.414], [5.271, 0.494, 12.507], [9.644, 3.925, 5.597], [10.428, 0.563, 8.816], [10.268, 8.51, 14.223], [9.477, 10.158, 9.888], [4.219, 6.012, 6.733], [7.773, 5.666, 7.828], [6.551, 6.678, 5.808], [1.343, 2.326, 11.077], [5.224, 3.827, 10.8], [9.923, 3.943, 9.675], [0.819, 9.331, 6.64], [7.488, 6.507, 13.682], [2.749, 7.837, 8.156], [1.814, 3.294, 6.075], [8.354, 7.875, 9.239], [4.751, 1.61, 9.815], [1.336, 8.86, 12.18], [6.953, 5.946, 10.344], [0.177, 7.876, 12.782], [6.019, 4.172, 6.463], [0.948, 5.666, 8.414], [2.578, 2.402, 17.952], [5.51, 9.573, 10.306], [9.992, 1.498, 7.562], [9.478, 8.104, 11.689], [1.41, 1.772, 5.665], [4.15, 3.156, 9.801], [2.364, 9.515, 6.19], [7.235, 5.285, 6.318], [0.672, 6.324, 13.01], [0.636, 3.634, 11.773], [0.503, 7.878, 9.63], [6.232, 9.96, 11.687], [9.322, 3.511, 11.199], [4.112, 3.984, 8.381], [5.928, 7.349, 8.328], [10.37, 1.303, 5.981], [2.711, 3.024, 10.502], [3.124, 10.069, 13.544], [1.483, 3.366, 7.673], [1.142, 9.959, 16.097], [3.045, 10.163, 10.752], [7.653, 3.394, 10.859], [3.673, 4.958, 13.531], [8.346, 4.826, 5.202], [5.469, 1.393, 19.061], [3.448, 5.435, 20.988], [10.447, 0.184, 20.985], [6.711, 1.606, 16.785], [6.947, 7.962, 20.797], [2.571, 1.977, 14.856], [10.039, 5.074, 18.215], [3.469, 7.973, 18.611], [5.122, 6.545, 19.054], [1.228, 2.882, 16.991], [2.18, 7.771, 14.978], [10.448, 3.961, 22.373], [5.088, 9.169, 18.985], [8.696, 2.667, 22.745], [3.7, 3.527, 18.049], [1.697, 1.298, 21.267], [5.308, 4.302, 15.549], [5.197, 7.92, 22.753], [3.448, 3.959, 22.37], [6.379, 8.585, 14.925], [5.199, 1.296, 21.267], [3.128, 0.964, 17.523], [1.88, 6.546, 19.128], [7.363, 6.965, 16.856], [3.446, 2.708, 20.784], [8.13, 2.39, 15.408], [2.767, 5.246, 16.279], [1.701, 5.107, 22.804], [3.447, 0.181, 20.982], [8.698, 6.553, 21.284], [1.697, 2.667, 22.738], [3.557, 9.269, 17.005], [2.202, 5.718, 14.53], [8.698, 10.364, 22.801], [10.448, 5.437, 20.992], [6.73, 7.848, 18.699], [10.447, 9.216, 22.38], [6.367, 2.31, 12.142], [4.493, 7.13, 16.672], [5.198, 2.666, 22.739], [10.44, 2.712, 20.786], [8.352, 5.218, 17.041], [5.198, 5.106, 22.803], [0.205, 7.447, 18.621], [10.439, 7.964, 20.798], [8.695, 7.921, 22.759], [8.776, 3.14, 17.294], [6.946, 2.71, 20.785], [6.676, 4.483, 17.956], [8.697, 1.3, 21.27], [7.036, 2.56, 18.571], [5.2, 6.548, 21.281], [6.949, 3.959, 22.372], [8.656, 7.109, 19.116], [6.906, 9.366, 17.333], [9.996, 1.815, 15.068], [4.193, 8.536, 15.151], [3.448, 9.215, 22.376], [6.95, 5.435, 20.989], [1.699, 10.362, 22.798], [10.3, 3.092, 18.688], [5.196, 10.362, 22.799], [1.695, 7.92, 22.751], [8.699, 5.108, 22.805], [4.571, 5.124, 17.193], [5.184, 0.164, 17.497], [6.948, 9.214, 22.379], [8.227, 4.416, 15.161], [1.698, 6.55, 21.281], [6.948, 0.182, 20.985], [3.445, 7.96, 20.796], [8.788, 1.736, 19.204], [1.632, 1.173, 12.216], [0.057, 7.519, 16.621], [7.112, 8.34, 16.2], [4.792, 0.152, 15.352], [2.151, 10.051, 17.29], [7.366, 0.559, 11.28], [8.828, 0.689, 11.019], [6.367, 4.272, 13.127], [1.606, 9.001, 18.505], [4.785, 7.421, 13.558], [6.831, 8.669, 12.366], [7.425, 1.874, 13.698], [3.932, 1.07, 14.147], [7.814, 5.01, 13.57], [6.609, 4.541, 10.627], [1.007, 2.614, 15.211], [0.128, 4.685, 12.927], [1.548, 2.078, 19.174]]}, "structure_after_r2SCAN": {"cell_angstrom": [10.5, 10.5, 28.0], "elements": "O Si Si Si O O O Si O O O Si Si O Si O Si Si Si O Si O O Si O O O Si Si O O O O O Si O O Si O O Si O O O O Si O O Si O O O O Si O Si O O O Si Si O O Si O O O O O O O O O O O O O O O Hf O O O Hf O O O Hf O O Hf O Hf O O O O Hf O O O Hf O O Hf O O Hf Hf Hf O O O Hf O Hf O O O O O Hf Hf Hf Hf O O O Hf Hf O O Hf O O O Hf Hf Hf O Hf O O O O O Be O Be O Be O O O O O Ge Be Be Ge Be O", "tags": "001111000001101110010001101001100011101001111100110101001111100011011110122121111112121212212111211222211221211221212212121221111222122211212221111111111111111111", "positions_angstrom": [[3.377, 3.662, 5.872], [4.443, 4.417, 6.856], [7.238, 6.667, 9.008], [5.198, 4.319, 13.784], [9.254, 4.71, 12.52], [1.115, 4.55, 14.273], [4.053, 10.207, 8.321], [3.452, 9.07, 7.318], [10.32, 10.194, 5.686], [0.429, 7.787, 6.969], [9.6, 4.135, 7.184], [2.431, 10.318, 12.174], [4.452, 0.12, 9.78], [0.727, 4.237, 5.228], [6.229, 7.656, 13.686], [4.976, 2.686, 13.532], [0.917, 8.822, 15.543], [1.226, 7.245, 8.317], [0.24, 4.218, 8.302], [9.652, 1.949, 11.499], [5.361, 7.169, 6.8], [0.87, 9.965, 8.141], [9.397, 2.346, 5.195], [9.575, 8.436, 10.126], [0.872, 1.49, 9.751], [4.699, 8.564, 6.414], [5.378, 0.608, 12.456], [9.644, 3.925, 5.597], [10.428, 0.563, 8.816], [10.418, 8.711, 14.233], [9.49, 10.178, 9.891], [4.219, 6.012, 6.733], [7.773, 5.666, 7.828], [6.551, 6.678, 5.808], [1.415, 2.381, 11.044], [5.312, 3.785, 10.834], [9.96, 3.935, 9.675], [0.819, 9.331, 6.64], [7.399, 6.625, 13.774], [2.749, 7.837, 8.156], [1.814, 3.294, 6.075], [8.351, 7.862, 9.296], [4.837, 1.67, 9.653], [1.46, 9.051, 12.168], [6.948, 5.948, 10.371], [0.297, 8.09, 12.775], [6.019, 4.172, 6.463], [0.948, 5.666, 8.414], [2.786, 2.873, 17.948], [5.759, 9.773, 10.191], [9.992, 1.498, 7.562], [9.538, 8.28, 11.738], [1.41, 1.772, 5.665], [4.242, 3.185, 9.801], [2.364, 9.515, 6.19], [7.235, 5.285, 6.318], [0.859, 6.559, 12.891], [0.724, 3.714, 11.734], [0.496, 7.872, 9.642], [6.282, 9.983, 11.698], [9.44, 3.578, 11.237], [4.112, 3.984, 8.381], [5.928, 7.349, 8.328], [10.37, 1.303, 5.981], [2.783, 3.036, 10.461], [3.274, 10.26, 13.601], [1.483, 3.366, 7.673], [1.446, 10.251, 16.018], [3.282, 10.227, 10.821], [7.78, 3.42, 10.912], [3.891, 4.978, 13.159], [8.346, 4.826, 5.202], [5.709, 1.971, 19.13], [3.75, 6.09, 21.089], [10.749, 0.839, 21.086], [6.971, 2.042, 16.892], [7.249, 8.618, 20.898], [2.774, 2.296, 14.821], [10.16, 5.572, 18.297], [3.77, 8.443, 18.75], [5.493, 7.218, 19.232], [1.458, 3.359, 16.984], [2.296, 8.017, 15.015], [10.75, 4.616, 22.474], [5.374, 9.772, 19.057], [8.998, 3.322, 22.846], [3.909, 4.008, 18.007], [1.999, 1.953, 21.368], [5.554, 4.612, 15.324], [5.499, 8.575, 22.854], [3.75, 4.615, 22.471], [6.294, 8.722, 14.951], [5.501, 1.952, 21.368], [3.328, 1.429, 17.521], [2.148, 7.118, 19.223], [7.562, 7.394, 16.94], [3.748, 3.364, 20.885], [8.409, 2.727, 15.5], [3.097, 5.456, 15.884], [2.003, 5.763, 22.905], [3.749, 0.837, 21.082], [8.999, 7.208, 21.386], [1.999, 3.322, 22.839], [3.791, 9.703, 17.135], [2.628, 6.083, 14.164], [9.0, 11.019, 22.902], [10.75, 6.092, 21.093], [7.036, 8.446, 18.79], [10.748, 9.872, 22.481], [6.648, 2.293, 12.242], [4.479, 7.456, 16.897], [5.5, 3.321, 22.84], [10.742, 3.368, 20.887], [8.568, 5.649, 16.973], [5.5, 5.762, 22.904], [0.462, 8.039, 18.72], [10.74, 8.619, 20.899], [8.997, 8.576, 22.86], [9.028, 3.604, 17.323], [7.248, 3.366, 20.886], [6.856, 4.926, 17.842], [8.999, 1.955, 21.371], [7.28, 3.088, 18.645], [5.502, 7.204, 21.382], [7.251, 4.614, 22.474], [8.954, 7.797, 19.231], [7.028, 9.807, 17.219], [10.274, 2.199, 15.129], [4.19, 8.9, 15.338], [3.75, 9.871, 22.477], [7.252, 6.091, 21.09], [2.001, 11.018, 22.899], [10.547, 3.633, 18.757], [5.498, 11.017, 22.9], [1.997, 8.576, 22.852], [9.001, 5.764, 22.906], [4.77, 5.439, 16.941], [5.413, 0.681, 17.567], [7.25, 9.87, 22.48], [8.447, 4.718, 15.123], [2.0, 7.205, 21.382], [7.25, 0.837, 21.086], [3.747, 8.615, 20.897], [9.057, 2.311, 19.301], [1.776, 1.292, 12.218], [0.186, 7.976, 16.726], [7.171, 8.683, 16.195], [4.951, 0.468, 15.398], [2.346, 10.465, 17.308], [7.615, 0.409, 11.596], [9.002, 0.678, 11.134], [6.596, 4.408, 12.93], [1.805, 9.556, 18.544], [4.592, 7.363, 13.91], [6.413, 8.553, 12.354], [7.646, 2.062, 13.853], [4.064, 1.304, 14.166], [7.964, 5.195, 13.531], [6.658, 4.581, 10.886], [1.268, 3.051, 15.198], [0.313, 4.881, 12.87], [1.816, 2.636, 19.226]]}, "run_times": ["melt and quench of 2 cells with the learned potential PET-MAD, 64 runs (162 atoms): 2,275 to 5,627 s each on 4 vCPUs (AMD EPYC, Intel Xeon).", "r²SCAN relaxation, 128 runs (162 atoms): 109 to 960 s each on 16 vCPUs (AMD EPYC, Intel Xeon).", "HSE06 single point, 4 runs (162 atoms): 334 to 816 s each on 16 vCPUs (AMD EPYC, Intel Xeon)."]}